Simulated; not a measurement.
{"formula": "LiIrSb", "space_group": "P4/nmm", "property": "optical response and colour of a metal", "method": {"name": "r²SCAN", "program": "dft", "known_error": "In our tests on 21 metals, its reflectance near 633 nm missed the measured one by 4 percentage points in the median, but by 19 to 28 in copper, TiN and AuAl₂, and in an earlier test by 38 in VN."}, "notes": ["The spectrum is that of independent particles, without local fields or spin–orbit coupling. The free electrons' damping isn't calculated, but taken as 0.1 eV. The transitions between bands are smeared by 0.1 eV, and their lifetimes, which would smooth peaks and dips, are left out.", "A reflectance is a flat surface's at normal incidence, and the colour is that of its mirror reflection in daylight. They and ε are means over polarisations. The film is free-standing and has that mean ε, and the sunlight is AM1.5G. The sphere is far smaller than the wavelength, and a value for a range is a mean over photon energy.", "The lowest plasmon is taken as the first energy at which ε₁ rises through zero with an ε₂ under 2, or under 5 if that zero is sharp. The strongest peak of energy loss can lie far higher. Over 8 eV ε₁ often grazes zero, so the plasmon can be many eV wide, and another zero could have counted. Its energy hasn't been tested against measurement."], "values": {"unscreened_plasma_energy_of_free_electrons_eV": 4.11, "least_unscreened_plasma_energy_over_polarisations_eV": 3.19, "polarisation_of_plasmon_and_onset": "across c", "lowest_plasmon_eV": 19.52, "interband_onset_eV": null, "reflectance_percent": {"450 nm": 40, "550 nm": 46, "633 nm": 46, "650 nm": 46}, "permittivity_at_633_nm": {"ε1": 6.9, "ε2": 18}, "interband_ε2": {"0.5 eV": 16, "0.75 eV": 3.7, "1 eV": 4.4, "1.25 eV": 8.6, "1.5 eV": 11, "2 eV": 18, "3 eV": 7.5, "5 eV": 7.6}, "colour_CIELAB": {"L*": 73, "a*": -2, "b*": 6, "C*": 6}, "sunlight_absorbed_by_an_opaque_piece_percent": 55, "daylight_through_a_10_nm_film_percent": 28, "width_of_hyperbolic_range_eV": 0.0, "absorption_of_a_small_sphere_in_water_um2_per_um3": {"400 to 700 nm": 17, "700 to 1350 nm": 7.6}, "mean_interband_ε2_from_800_to_2500_nm": 7.2}, "structure": {"origin_choice": 2, "cell": {"a": 4.163, "c": 6.353}, "sites": [["Li", "2c", 0.25, 0.25, 0.2836], ["Ir", "2a", 0.75, 0.25, 0], ["Sb", "2c", 0.25, 0.25, 0.7421]], "relaxed_in": "r²SCAN", "starting_structure": "a calculated one from the Alexandria database"}, "ground_state": {"method": "r²SCAN", "program": "dft", "energy_above_hull_meV_per_atom": 0, "magnetic_order": "none"}, "notes_on_the_results": {"notes": ["The free electrons' plasma energy is 4.11 eV (4.5 across c and 3.2 along c). The plasmon is given for light polarised across c, where the crystal conducts best. That polarisation's ε₁ first rises through zero at 0.98 eV, but with an ε₂ of 5.1 that is too damped to count as a plasmon. The lowest zero that is sharp, or has little loss, is the plasmon at 19.52 eV.", "Up to 8 eV, the mean ε₂ of the transitions between bands has local peaks of 18 at 2.0 eV, 11 at 4.6 eV and 7.6 at 5.8 eV. For light polarised across c, the ε₂ of the transitions between bands is already over 1 at 0.3 eV, the lowest energy that is looked at, so no onset is given. A clear window, in which it stays under 1 just above the plasmon, is looked for only where the plasmon lies under 5 eV.", "At 633 nm, by axis, ε is 7.9 + 22i across c and 4.9 + 9.9i along c. Depending on the polarisation, it reflects 51% across c and 36% along c, a contrast of 15 points.", "Between 0.5 and 5 eV, a small sphere of it in water absorbs with its most prominent peak at 0.92 eV, where its cross-section for each volume is 18 μm² per μm³ and ε is −3.7 + 4.8i. By 5 eV that cross-section has risen further, to 73. The sphere's plasmon needs ε₁ near −3.5 and a small ε₂.", "From 4.13 eV to 5.80 eV, ε₁ is negative for one polarisation and positive for another, and that is the widest of several such stretches. But to count as hyperbolic it has to be larger in size than ε₂ in both, and no such range is 0.05 eV wide. Within that stretch it comes nearest at 4.77 eV, where ε is −3.5 + 8.7i across c and 5.4 + 13i along c."]}, "run_times": {"this_property": ["r²SCAN single point with independent-particle optics (6 atoms, 576 k-points, 79 bands, k·p interpolation between the k-points): 40 s on 4 vCPUs (Intel Xeon)."]}}